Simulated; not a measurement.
{"step": "SiI2CH2CHCH2* → CH2CHCH2* + SiI2*", "face": "NiSi(010)", "about": "Part of a network of reactions for the thermal atomic layer deposition of NiSi on itself. The slab was cut from the crystal at rev-vdW-DF2's lattice (a = 5.156, b = 3.364, c = 5.600 Å), and is 6.7 Å thick, with its lowest 40% of atoms held and Ni and Si outermost. In rev-vdW-DF2 its surface energy is 16% above that of the lowest face that was tried, (111), at chemical potentials midway between those of the film's equilibria with its two neighbouring solids. In rev-vdW-DF2's tests of this slab with Cl, CO and an adatom, a finer k-mesh than the energies' moved an energy of adsorption by up to 0.01 eV (0.9%), a wider cell (where the site was the same) by 0.05 eV (3.9%), and more held layers by 0.03 eV (2.3%), where the percentages are of those energies' mean size. Large adsorbates in the wide cell also shift the top atoms sideways, by up to 0.5 Å, which those tests don't cover. ", "method": "Plane-wave PAW DFT in our DFT code. rev-vdW-DF2 made the structures and vibrations, from starts that learned potentials proposed, and r²SCAN+rVV10, optB88-vdW and RPBE are single points on those structures. optB88-vdW is close kin to rev-vdW-DF2, so their agreement shows little, and RPBE has no dispersion, so it binds large fragments too weakly. A star marks what is adsorbed. Each fragment is alone in its cell on a clean face, where a film that grows is crowded and rough. Energies are electronic, with no zero-point energy unless they say so. The slab is Ni40Si40, with its lowest 32 atoms held, in a cell of 1.16 nm² by 22.5 Å, with a dipole correction. Its k-mesh is 2×2 shifted for structures and 3×3 shifted for energies, which are extrapolated from a Gaussian smearing of 0.2 eV. Each energy had a search for lower electronic states. rev-vdW-DF2's also tested for a magnet, and the other methods have spin only where it found one. Wavenumbers are with the slab held still, so by the reduced mass the stretch of a bond to one of its atoms is too low, by up to about half where that atom is much the lighter. Reactants and products are each at their lowest found, and apart, from runs that aren't among those timed here. Atoms count as bonded within 1.22 times the sum of their covalent radii plus 0.1 Å, and hollows of different stacking aren't told apart.", "search": "The learned potential PET-MAD began 18 scans and 40 guesses with the bonds half made, and refined the lowest, which it also tried at 24 other places. Another learned potential climbed from 32 copies of the lowest tops. DFT tried 3 of the lowest paths, and a lower one may exist. Moves between sites and conformers are taken to be faster than the step. One calculator jumped between all these structures, which is the likely cause of any warning on its trajectory's energy.", "known_errors": ["Against 15 barriers of small molecules on Ru, Rh, Ir and NiAl, derived from measurements (three are those of functionals that match molecular beams, one of them RPBE), the mean absolute error was 0.41 eV (46% of the mean size) in rev-vdW-DF2, 0.50 (55%) in r²SCAN+rVV10, 0.35 (39%) in optB88-vdW and 0.16 (18%) in RPBE. On average rev-vdW-DF2 put the 7 from the gas 0.56 eV (77%) too low, the 5 splittings on the surface 0.29 eV (31%) too low and the 3 recombinations 0.28 eV (22%) too high. In rev-vdW-DF2, 29 differences between them of over 0.2 eV (0.87 on average) were 58% off, and 86% had the right sign. So rev-vdW-DF2 missed our pass mark (0.2 eV and 25%, with differences under 50% off and 85% right in sign). RPBE met it. Trends between faces are barely tested. No measured case had a halogen, a precursor or a large ligand, or was on Mo or a silicide.", "A random 162 steps were searched again on PET-MAD alone, about three times as hard and from another seed. In rev-vdW-DF2 its top was over 0.1 eV lower (about 14% of a typical barrier) in 24, and that much higher in 11. Only 10 of the lower ones were converged saddles that lead to the products, and those were at most 0.5 eV lower.", "As a test of the program alone, VASP made r²SCAN+rVV10 single points on the same structures for 1099 steps of smaller fragments without spin. Its barriers differed from our DFT code's by a mean 0.004 eV (0.6% of their mean size), and by at most 0.03."], "outcome": "The top is a saddle that was converged on DFT's forces, with a negative curvature along its mode. DFT relaxations from its two sides gave the structures before and after it. Those could stop at 0.05 eV/Å, so either may be a shelf and no true minimum.", "top_above_the_reactants_eV": {"rev-vdW-DF2": 1.42, "r²SCAN+rVV10": 1.69, "optB88-vdW": 1.49, "RPBE": 1.49, "range": "0.27 eV, 18% of their mean size (0.27 eV without RPBE)"}, "reaction_energy_eV": {"rev-vdW-DF2": -0.02, "r²SCAN+rVV10": -0.06, "optB88-vdW": 0.08, "RPBE": 0.01, "range": "0.14 eV, of values near zero (0.14 eV without RPBE)", "signs": "differ"}, "rates": {"about": "By transition-state theory, at kT/h over the highest in free energy of the top and the two sides, with no tunnelling, diffusion or count of equivalent paths. Where two fragments meet, a constant is per site, and is to be multiplied by both coverages. The adsorbate's atoms vibrate harmonically on a rigid slab, with imaginary modes and those under 50 cm⁻¹ raised to that, which understates the entropy of what is loosely bound.", "°C": [200, 300, 400], "forward": {"rev-vdW-DF2_zero_point_change_to_the_top_eV": -0.08, "rev-vdW-DF2_prefactor_over_the_top_at_300_°C_per_s": "3.6e+13", "log10_rate_constant_per_s": {"rev-vdW-DF2": [-0.9, 1.7, 3.6], "r²SCAN+rVV10": [-3.8, -0.7, 1.5], "optB88-vdW": [-1.6, 1.2, 3.1], "RPBE": [-1.6, 1.2, 3.1], "range": [2.9, 2.4, 2.1], "range_without_RPBE": [2.9, 2.4, 2.1]}}, "backward": {"rev-vdW-DF2_zero_point_change_to_the_top_eV": -0.04, "rev-vdW-DF2_prefactor_over_the_top_at_300_°C_per_s": "2.2e+13", "log10_rate_constant_per_s": {"rev-vdW-DF2": [-1.7, 1.0, 2.9], "r²SCAN+rVV10": [-5.0, -1.8, 0.5], "optB88-vdW": [-1.3, 1.3, 3.2], "RPBE": [-2.0, 0.7, 2.7], "range": [3.7, 3.1, 2.7], "range_without_RPBE": [3.7, 3.1, 2.7]}}}, "in_rev-vdW-DF2": {"apart": {"SiI2CH2CHCH2*": "C to 1 Si (×2); Si to 1 Si; I to 1 Ni", "CH2CHCH2*": "C to 1 Si (×3)", "SiI2*": "I to 1 Ni (×2); Si to 2 Si"}, "along_the_path": {"before": {"eV_against_the_top_on_the_structures_mesh": -1.42, "parting_C6–Si9_Å": 1.89, "bonded": "C to 1 Si (×2); Si to 1 Si; I to 1 Ni"}, "top": {"eV_against_the_top_on_the_structures_mesh": 0.0, "parting_C6–Si9_Å": 2.65, "bonded": "C to 1 Si (×2); Si to 2 Si; I to 1 Ni (×2)"}, "after": {"eV_against_the_top_on_the_structures_mesh": -1.57, "parting_C6–Si9_Å": 3.66, "bonded": "C to 1 Si (×3); Si to 2 Ni and 2 Si; I to 2 Ni; I to 1 Ni"}}, "at_the_top": {"bonds_to_the_slab_Å": {"C1–Si(s)": [1.95], "C4–Si(s)": [1.99], "Si9–Si(s)": [2.36, 2.47], "I10–Ni(s)": [2.69], "I11–Ni(s)": [2.69]}, "own_bonds_Å": {"C1–C4": 1.56, "C4–C6": 1.47, "Si9–I10": 2.65, "Si9–I11": 2.68}, "bader_charge_e": -1.3, "bader_charges_e": {"C1": -0.61, "C4": -0.5, "C6": -0.17, "Si9": 0.48, "I10": -0.31, "I11": -0.34}, "work_function_eV": {"clean": 5.01, "with_it": 4.53}, "d_band_centre_of_the_bonded_atoms_when_clean_eV": -1.77, "largest_move_of_a_slab_atom_Å": 0.36, "wavenumbers_cm-1": "187i 37 49 55 62 71 96 135 169 211 226 275 300 404 433 525 530 648 813 869 931 1014 1057 1120 1159 1272 1367 1385 2919 2944 2965 2971 3066", "structure_Å": "C1 0.00 0.00 1.80; H2 -0.82 -0.69 2.07; H3 0.77 -0.10 2.59; C4 -0.58 1.45 1.81; H5 -1.47 1.47 2.46; C6 0.31 2.56 2.18; H7 0.20 3.00 3.18; H8 1.35 2.52 1.83; Si9 -0.55 4.96 1.48; I10 -2.75 4.18 2.71; I11 1.45 6.32 2.65; Si(s) 0.77 -0.61 0.12; Si(s) -1.41 1.82 0.04; Si(s) 0.97 4.28 -0.19; Si(s) -1.46 6.76 0.05; Ni(s) -2.97 3.53 0.11; Ni(s) 2.37 6.03 0.14"}}, "notes": ["Past the top further bonds part, to give CH2CHCH2* + SiI* + I*, so the path doesn't end at the equation's products, and any backward rate follows only from detailed balance."], "run_times": ["a search for a fragment's poses with the learned potential PET-MAD (91 atoms): 553 s on 16 vCPUs (AMD EPYC).", "a search for a step's saddles with the learned potential PET-MAD (91 atoms): 1,743 s on 16 vCPUs (Intel Xeon).", "rev-vdW-DF2 search for a saddle and its ends in our DFT code, with the learned potential PET-MAD choosing the steps (91 atoms): 1,835 s on 16 vCPUs (AMD EPYC).", "rev-vdW-DF2 relaxation of a slab in our DFT code (80 atoms): 40 s on 16 vCPUs (Intel Xeon).", "rev-vdW-DF2 single point on a slab in our DFT code, with a search for lower electronic states, 3 runs (80 to 91 atoms): 25 to 486 s each on 16 vCPUs (AMD EPYC, Intel Xeon).", "r²SCAN+rVV10 single point on a slab in our DFT code, with a search for lower electronic states, 2 runs (80 to 91 atoms): 136 to 243 s each on 16 vCPUs (AMD EPYC, Intel Xeon).", "optB88-vdW single point on a slab in our DFT code, with a search for lower electronic states, 2 runs (80 to 91 atoms): 48 to 146 s each on 16 vCPUs (Intel Xeon).", "RPBE single point on a slab in our DFT code, with a search for lower electronic states, 2 runs (80 to 91 atoms): 28 to 139 s each on 16 vCPUs (AMD EPYC, Intel Xeon).", "searches for saddles and their ends with a learned potential, and not DFT (91 atoms): 21 s on one shared H100.", "rev-vdW-DF2 force constants of an adsorbate by finite differences in our DFT code, 2 runs (91 atoms): 681 to 1,093 s each on 16 vCPUs (AMD EPYC, Intel Xeon)."]}